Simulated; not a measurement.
{"series": "HfO2 with 2n La on cation sites and n anion vacancies, in a cell of 32 formula units, with the dopants in quasi-random arrangement 2, stress-free", "what_changes": "the number n", "about": "These values are gathered from the members' own records, and the series may have further members that aren't given here. A pair of members is compared in the methods that have both. The methods disagree on it if two put it in opposite orders, each by more than any stated margin, and it's otherwise too close to tell if one is within that margin. Signs are counted likewise. A percentage is null where the mean size is within the margin. Agreement between methods doesn't show that they're right.", "quantities": [{"quantity": "the monoclinic (P2₁/c) phase's energy over the polar phase's, in meV per formula unit"}, {"quantity": "the tetragonal (P4₂/nmc) phase's energy over the polar phase's, in meV per formula unit"}, {"quantity": "the polar phase's gap, in eV", "methods_and_checks": ["DFT, from structures that the learned potential PET-MAD proposed. Each semilocal functional has its own relaxations, and any other method is a single point on those of r²SCAN+rVV10. The gap counts a defect's level. The nearest checks against measurements follow. The HSE06 gap, against a film of Hf0.5Zr0.5O2: 6% too high on 1 value (mark 10%). This met our marks."], "agreement": {"margin": 0.03, "all methods": {"on_each_pair's_order": {"agree": 3, "disagree": 0}}}}, {"quantity": "the barrier to uniform reversal by the tetragonal structure, in meV per formula unit"}, {"quantity": "the barrier to uniform reversal across the cation planes, in meV per formula unit"}, {"quantity": "the barrier on the lowest free path found, in meV per formula unit"}, {"quantity": "the polarisation that reverses by the tetragonal structure, in μC/cm²", "methods_and_checks": ["DFT, from structures that the learned potential PET-MAD proposed. Each semilocal functional has its own relaxations, and any other method is a single point on those of r²SCAN+rVV10. The nearest checks against measurements follow, for r²SCAN+rVV10. The polarisation by the tetragonal route, against spontaneous ones inferred from Y-doped HfO2 films: 12% off on 3 values (mark 20%). This met our marks. That polarisation, against √3 times the remanent one of (111) HfO2 films with Ce, Y or Zr: 2.1 times as large on 5 values (mark 20%); the changes are 46% off; 2 of 2 go the right way. This missed our marks. A remanent value counts only the part of a film that is polar and switches."]}, {"quantity": "the polarisation that reverses across the cation planes, in μC/cm²", "methods_and_checks": ["DFT, from structures that the learned potential PET-MAD proposed. Each semilocal functional has its own relaxations, and any other method is a single point on those of r²SCAN+rVV10. The nearest checks against measurements follow, for r²SCAN+rVV10. The polarisation by the tetragonal route, against spontaneous ones inferred from Y-doped HfO2 films: 12% off on 3 values (mark 20%). This met our marks. That polarisation, against √3 times the remanent one of (111) HfO2 films with Ce, Y or Zr: 2.1 times as large on 5 values (mark 20%); the changes are 46% off; 2 of 2 go the right way. This missed our marks. A remanent value counts only the part of a film that is polar and switches."]}]}